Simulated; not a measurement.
{"formula": "Pt3AgGa2", "space_group": "P4/mmm", "property": "electric field gradients and quadrupole couplings", "method": {"name": "r²SCAN", "program": "dft", "known_error": "These runs use's own PAW data, which differ from the ground state's."}, "notes": ["The gradients are for atoms at rest. Vzz is the tensor's principal value of largest size. A coupling is the size of eQVzz/h, for the isotope's tabulated quadrupole moment Q (Stone, IAEA, INDC(NDS)-0833, 2021). A site's number counts its element's sites in the structure's order.", "Spin–orbit coupling is left out, which can move the gradients at and beside Pt. In our tests it moved some heavy elements' by next to nothing, and Bi's in Bi₂Se₃ by over half."], "caution": "Some of these results are doubtful; see the notes after them.", "structure": {"cell": {"a": 2.874, "c": 11.048}, "sites": [["Pt", "1a", 0, 0, 0], ["Pt", "2g", 0, 0, 0.3099], ["Ag", "1d", 0.5, 0.5, 0.5], ["Ga", "2h", 0.5, 0.5, 0.1655]], "relaxed_in": "r²SCAN", "starting_structure": "a calculated one from the Alexandria database"}, "values": {"sites": {"Pt1": {"Vzz_1e21_V_per_m2": 8.11, "asymmetry": 0.0, "Vzz_axis": "along c"}, "Pt2": {"Vzz_1e21_V_per_m2": 12.5, "asymmetry": 0.0, "Vzz_axis": "along c"}, "Ag": {"Vzz_1e21_V_per_m2": -1.52, "asymmetry": 0.0}, "Ga": {"Vzz_1e21_V_per_m2": -3.2, "asymmetry": 0.0, "isotope": "69Ga", "quadrupole_coupling_size_MHz": 13.2, "highest_NQR_line_MHz": 6.62}}}, "ground_state": {"method": "r²SCAN", "program": "dft", "energy_above_hull_meV_per_atom": 73, "magnetic_order": "none"}, "notes_on_the_results": {"notes": ["By Löwdin's projections in the DFT code, Pt1's d orbitals hold 9.02 electrons, and dxy + dx²−y² − (dxz + dyz)/2 − dz² is −0.05, with z along the axis of Vzz; Pt2's d orbitals hold 9.09 electrons, and dxy + dx²−y² − (dxz + dyz)/2 − dz² is −0.06, with z along the axis of Vzz. These counts move charge from anions to cations, so they compare only between sites with like neighbours, and to about 0.03 electron. A positive imbalance makes Vzz more positive, but uneven p orbitals, which aren't counted, often outweigh it.", "The gradient at Pt1 and Pt2 is what is left of large parts that cancel.", "At Ag and Ga, a coarser mesh of k-points may change the gradient by up to a quarter, or by 0.04 × 10²¹ V/m² where it is small.", "We haven't compared a gradient at Pt1 and Pt2 with measurement, so the known error doesn't cover it."]}, "run_times": {"this_property": ["r²SCAN single point with electric field gradients (6 atoms, 4,410 k-points): 64 s on 4 vCPUs (Intel Xeon).", "r²SCAN single point with electric field gradients on a coarser k-mesh as a check (6 atoms, 1,936 k-points): 12 s on 4 vCPUs (Intel Xeon).", "r²SCAN single point (6 atoms, 972 k-points): 19 s on 4 vCPUs (AMD EPYC).", "Together these used 6.3 vCPU-minutes."]}}